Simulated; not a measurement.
{"formula": "NiCo5S8", "space_group": "F-43m", "property": "band gap", "method": {"name": "HSE06, without phonons or spin–orbit coupling", "program": "The DFT code, with its own PAW data", "known_error": "In our tests on 44 magnetic insulators of 3d metals, HSE06 missed the measured gap, mostly an edge of absorption, by 0.7 eV on average, and was usually too wide."}, "notes": ["HSE06 can open a false gap in a magnetic chalcogenide, pnictide or intermetallic compound of V, Cr, Fe, Co or Ni that is really a metal, or make a real gap far too wide: in one of our tests three times the measured one.", "The remaining notes are on the crystal's structure and ground state.", "Without a U, r²SCAN can turn an insulating sulfide or selenide with moments into a metal, as r²SCAN did GaV₄S₈ in our tests, though most such metals had no gap in HSE06 either.", "r²SCAN can give a metal moments that are too large, or that the real one lacks, and can choose the wrong order."], "values": {"band_gap_eV": 0.32, "gap_type": null, "least_direct_gap_eV": null}, "structure": {"cell": {"a": 9.374}, "sites": [["Ni", "4a", 0, 0, 0], ["Co", "4c", 0.25, 0.25, 0.25], ["Co", "16e", 0.6256, 0.6256, 0.6256], ["S", "16e", 0.3858, 0.3858, 0.3858], ["S", "16e", 0.865, 0.865, 0.865]], "relaxed_in": "r²SCAN", "starting_structure": "a calculated one from the Materials Project"}, "ground_state": {"method": "r²SCAN", "program": "dft", "energy_above_hull_meV_per_atom": 7, "band_gap_eV": 0.0, "magnetic_order": "ferrimagnetic"}, "notes_on_the_results": {"notes": ["By itself the majority spin has a gap of 0.32 eV, and the minority spin one of 1.47.", "The band edges were sought over the whole zone, but the least direct gap wasn't.", "HSE06's state is the lowest that the DFT code found in a search among other orbitals, spin states and valences, in the ground state's cell and magnetic order.", "It lies 37 meV per atom below the state that HSE06 reaches without a search, which has no gap.", "Its electrons have less symmetry than the structure, which wasn't relaxed in that state.", "A distortion would probably widen the gap.", "The search can miss a lower state, and doesn't try orders of the charges or orbitals that need a larger cell.", "The gap is from a k-mesh of 64 points, and changes by under 1% on one of 216."]}, "run_times": {"this_property": ["HSE06 single point (14 atoms, 4×4×4 k-mesh, spin-polarised): 72 s on 16 vCPUs (Intel Xeon).", "HSE06 search for a lower state of the electrons (14 atoms, 4×4×4 k-mesh, spin-polarised): 44 min on 16 vCPUs (Intel Xeon).", "HSE06 single point with a search for the band edges (14 atoms, 4×4×4 k-mesh, spin-polarised): 4.2 min on 16 vCPUs (Intel Xeon).", "HSE06 single point with a search for the band edges, on a denser k-mesh (14 atoms, 6×6×6 k-mesh, spin-polarised): 12 min on 16 vCPUs (Intel Xeon).", "Together these used 16 vCPU-hours."]}}